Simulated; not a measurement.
{"material": "amorphous SiO₂/largely crystalline HfO₂ with an oxide layer of 75% Tc and 25% Be", "family": "dipole layers between amorphous silica and largely crystalline hafnia", "design": {"dopant": "Be", "codopant": "Tc", "share": 75}, "added_cations_1e14_per_cm2": {"Be": 1.81, "Tc": 5.44}, "method": "Learned potentials made this structure. NEP89 quenched the two films, and PET-MAD relaxed them, and then, with every mass set to 25 u, melted the middle of the stack at 5000 K, held it at 3200 K for 4.5 ps, cooled it to 1400 K in 9 ps and then to 100 K, and relaxed it. r²SCAN at 500 eV (PAW, Γ point, dipole correction) then relaxed it for up to 12 steps, towards 0.12 eV/Å. Atoms tagged 0 stayed where the potentials put them, and those tagged 2 moved as one body. The undoped stacks' and crystalline oxides' values were calculated beforehand in the DFT code, with the same PAW files. A threshold shift is the vacuum step of a blank, which is the same stack with a layer of HfO₂, less this stack's. In trials with Tc alone, no chain of bonds joined the silica to the hafnia in 8 of 11 cells. The shift of such a cell is that of two separate faces with the oxide between them, and not of a bonded gate stack.", "check_against_measurements": "This method missed its check: for six elements, differences between mean shifts were 0.32 V off, where 0.25 was allowed and predicting no change gives 0.44. That supports a large change's direction, and not its size. The other quantities are unchecked. No measured shift was compared for Be. No measured shift was compared for Tc.", "limits": "There is no silicon channel, gate metal or fixed charge, and the layer was put at the interface by hand. The potentials have no explicit long-range electrostatics. PET-MAD's energies favour large dipoles more than r²SCAN's do, so it probably exaggerates differences between layers. The slab's free faces can set its gap. The melt's height is fixed by an assumed volume for each oxide, which the added thickness mostly repeats.", "note": "This is one small glass. Its step scatters from glass to glass by 0.6 to 1.2 V, depending on the layer, so only the mean of many is a prediction. A state's shares are as the DFT code divides it among the atoms, and another division would give other shares.", "zero_of_the_shifts": "The blank only adds HfO₂ to HfO₂, which should shift nothing, yet its vacuum step lies 0.26 ± 0.05 V from that of the stack with no layer, for an unknown cause. So the zero of these shifts is unsure by about that much, and those from the blank were mostly more negative than the measured ones.", "left_out_of_the_mean_because": "the gap was under 0.2 eV", "r2SCAN": {"vacuum_step_hafnia_less_silica_eV": -0.645, "slab_gap_eV": 0.112, "highest_filled_state_shares": {"O": 0.39, "Si": 0.0, "Hf": 0.01, "Be": 0.01, "Tc": 0.6}, "lowest_empty_state_shares": {"O": 0.45, "Si": 0.0, "Hf": 0.01, "Be": 0.01, "Tc": 0.54}, "threshold_shift_V": -0.904, "largest_force_left_eV_per_angstrom": 0.096, "dopants": {"Be": {"effective_coordination_number": 3.8, "oxygen_bond_angstrom": 1.621, "share_of_its_oxygens_on_Si": 0.0, "share_of_its_oxygens_on_Hf": 0.38}, "Tc": {"effective_coordination_number": 3.95, "oxygen_bond_angstrom": 1.742, "share_of_its_oxygens_on_Si": 0.0, "share_of_its_oxygens_on_Hf": 0.3}}, "Si_O_Si_bridges": 47, "oxygens_on_one_Si": 2, "O_O_bonds": 1}, "structure_from_the_learned_potentials": {"cell_angstrom": [10.5, 10.5, 31.0], "elements": "O O Si O O O O O O O Si O O O Si Si O O Si Si O O Si Si O O Si O Si Si O Si Si Si Si Si O Si Si O Si O Si O O O O O Si O O O O O O Si O O O O O O O Si O O Si O O O O O Hf O O Hf O O O O O Hf Hf Hf O Hf O O O O Hf O O O Hf O O Hf Hf O O O O O O O Hf O O O Hf Hf Hf O O O O O O O O Hf O O O Hf Hf Hf O Hf O Hf O O Hf O O O O Hf Hf Hf O O O O O O O O Be Tc O O O Be O O Tc Tc O O O O Tc Tc O O O O O O Tc O O", "tags": "0101110100101101000010010111110001110000000001010000111101111101111110002112122122111122222122111122112112122111211221212211211212222112112212211111111111111111111111111111111", "positions_angstrom": [[8.918, 8.432, 8.236], [3.1, 10.349, 12.135], [9.775, 1.052, 7.002], [7.92, 10.252, 10.018], [9.733, 8.292, 10.71], [5.502, 0.696, 10.91], [4.837, 8.443, 7.834], [9.891, 6.611, 12.827], [6.283, 1.078, 8.45], [0.777, 1.049, 6.415], [6.506, 7.888, 11.85], [5.702, 6.305, 5.405], [0.916, 10.479, 10.627], [4.838, 6.604, 9.811], [7.134, 6.383, 6.278], [1.472, 10.33, 12.15], [3.78, 4.45, 5.15], [2.109, 9.531, 5.29], [1.842, 8.138, 6.131], [5.511, 2.351, 7.804], [7.528, 8.108, 13.14], [2.535, 3.349, 7.104], [4.111, 5.93, 5.801], [7.897, 3.914, 10.25], [6.579, 3.515, 7.581], [2.119, 10.256, 15.842], [0.509, 1.294, 9.782], [3.919, 4.979, 11.585], [9.924, 8.166, 12.321], [8.477, 8.733, 9.77], [4.159, 5.885, 7.425], [8.142, 3.76, 7.303], [2.794, 3.078, 8.673], [0.728, 2.587, 12.326], [2.439, 4.52, 11.146], [10.174, 5.156, 12.144], [8.94, 2.442, 6.703], [2.239, 0.499, 5.988], [9.228, 8.556, 6.645], [8.087, 7.658, 5.876], [5.133, 6.892, 8.268], [8.111, 5.044, 6.278], [3.501, 2.99, 5.84], [4.367, 2.756, 8.873], [4.866, 2.257, 6.33], [10.452, 2.355, 10.891], [2.849, 6.98, 5.482], [6.401, 4.556, 10.378], [3.508, 9.333, 8.163], [3.264, 0.193, 7.269], [6.653, 6.576, 7.82], [2.259, 8.384, 7.7], [7.245, 7.861, 10.395], [1.125, 5.437, 11.433], [2.217, 3.124, 11.953], [4.363, 10.045, 11.141], [0.204, 7.961, 6.188], [2.419, 4.366, 9.541], [7.591, 2.319, 10.473], [5.978, 6.402, 12.176], [0.787, 8.966, 12.73], [0.915, 1.125, 13.015], [8.663, 4.085, 8.814], [6.835, 0.961, 9.993], [3.642, 9.691, 9.724], [8.873, 4.726, 11.273], [5.293, 5.566, 10.978], [1.868, 1.851, 9.134], [10.448, 3.813, 13.086], [9.102, 10.183, 6.393], [2.8, 1.732, 5.057], [9.939, 0.973, 8.622], [10.393, 8.028, 25.516], [5.154, 7.883, 22.061], [10.312, 4.935, 20.169], [6.892, 2.78, 25.518], [1.659, 7.883, 22.122], [1.646, 4.073, 25.89], [3.393, 1.305, 24.129], [5.173, 5.154, 22.265], [10.391, 9.279, 23.933], [3.393, 2.779, 25.516], [3.417, 3.724, 21.764], [10.4, 8.966, 21.832], [0.243, 5.455, 16.236], [8.59, 6.491, 20.541], [8.643, 1.634, 25.943], [3.393, 6.556, 24.131], [6.894, 6.555, 24.13], [8.641, 9.323, 25.89], [8.643, 5.443, 24.418], [8.679, 5.195, 22.233], [10.394, 6.557, 24.127], [1.642, 1.632, 25.941], [1.669, 1.131, 20.54], [7.344, 1.776, 16.618], [3.41, 5.123, 20.373], [10.382, 3.747, 21.859], [3.393, 8.029, 25.518], [5.142, 1.633, 25.942], [1.57, 5.157, 22.24], [1.678, 10.426, 22.241], [10.392, 1.306, 24.13], [5.134, 0.61, 15.433], [6.288, 3.891, 17.694], [5.143, 6.883, 25.942], [5.142, 6.456, 20.583], [6.892, 9.278, 23.934], [10.392, 4.03, 23.936], [3.122, 4.623, 16.503], [6.881, 9.043, 21.809], [8.715, 1.059, 20.583], [6.894, 8.028, 25.517], [1.609, 2.621, 21.997], [10.43, 7.493, 20.326], [5.138, 4.074, 25.891], [8.639, 4.075, 25.893], [10.392, 2.42, 20.14], [6.893, 1.306, 24.131], [9.351, 7.89, 15.928], [8.645, 6.882, 25.943], [5.143, 0.192, 24.418], [8.663, 10.374, 22.289], [4.848, 9.297, 17.492], [3.392, 4.029, 23.933], [5.016, 1.077, 20.48], [6.922, 3.859, 21.809], [1.641, 0.193, 24.415], [3.349, 2.333, 20.232], [5.142, 5.443, 24.418], [5.142, 9.323, 25.891], [8.641, 0.194, 24.418], [6.892, 4.028, 23.935], [3.383, 10.347, 20.28], [3.398, 9.014, 21.826], [1.641, 9.323, 25.889], [10.402, 10.374, 20.378], [8.623, 7.887, 22.031], [3.393, 9.277, 23.933], [10.393, 2.779, 25.518], [1.708, 6.457, 20.648], [1.642, 5.443, 24.418], [1.641, 6.883, 25.943], [1.162, 3.668, 18.246], [5.209, 8.845, 11.816], [3.376, 7.612, 20.307], [5.274, 2.631, 21.8], [7.142, 2.604, 19.898], [5.018, 6.531, 18.352], [3.105, 7.383, 16.409], [10.328, 3.676, 19.18], [1.1, 0.839, 16.619], [8.607, 2.622, 21.963], [5.396, 1.244, 18.348], [9.008, 3.752, 18.086], [8.509, 0.456, 17.118], [6.872, 0.046, 20.434], [7.917, 5.568, 15.759], [5.886, 0.301, 16.888], [4.676, 7.584, 17.005], [8.753, 6.51, 18.266], [1.315, 2.364, 15.921], [9.922, 0.34, 16.415], [6.895, 5.187, 20.319], [9.138, 6.364, 16.576], [7.513, 2.843, 18.13], [5.76, 7.287, 15.766], [8.535, 1.092, 18.533], [7.379, 9.823, 16.869], [5.073, 10.423, 22.247], [8.667, 9.02, 13.017], [1.807, 6.272, 18.428], [1.691, 5.005, 17.268], [1.522, 0.902, 18.305], [6.887, 7.674, 20.241]]}, "structure_after_r2SCAN": {"cell_angstrom": [10.5, 10.5, 31.0], "elements": "O O Si O O O O O O O Si O O O Si Si O O Si Si O O Si Si O O Si O Si Si O Si Si Si Si Si O Si Si O Si O Si O O O O O Si O O O O O O Si O O O O O O O Si O O Si O O O O O Hf O O Hf O O O O O Hf Hf Hf O Hf O O O O Hf O O O Hf O O Hf Hf O O O O O O O Hf O O O Hf Hf Hf O O O O O O O O Hf O O O Hf Hf Hf O Hf O Hf O O Hf O O O O Hf Hf Hf O O O O O O O O Be Tc O O O Be O O Tc Tc O O O O Tc Tc O O O O O O Tc O O", "tags": "0101110100101101000010010111110001110000000001010000111101111101111110002112122122111122222122111122112112122111211221212211211212222112112212211111111111111111111111111111111", "positions_angstrom": [[8.918, 8.432, 8.236], [3.098, 10.351, 12.125], [9.775, 1.052, 7.002], [7.931, 10.253, 10.01], [9.755, 8.268, 10.676], [5.508, 0.682, 10.908], [4.837, 8.443, 7.834], [9.874, 6.611, 12.811], [6.283, 1.078, 8.45], [0.777, 1.049, 6.415], [6.501, 7.889, 11.847], [5.702, 6.305, 5.405], [0.919, 10.472, 10.61], [4.84, 6.603, 9.81], [7.134, 6.383, 6.278], [1.47, 10.321, 12.135], [3.78, 4.45, 5.15], [2.109, 9.531, 5.29], [1.842, 8.138, 6.131], [5.511, 2.351, 7.804], [7.527, 8.152, 13.126], [2.535, 3.349, 7.104], [4.111, 5.93, 5.801], [7.893, 3.913, 10.249], [6.579, 3.515, 7.581], [2.077, 10.233, 15.662], [0.515, 1.294, 9.776], [3.916, 4.978, 11.581], [9.934, 8.158, 12.289], [8.484, 8.732, 9.77], [4.159, 5.885, 7.425], [8.142, 3.76, 7.303], [2.794, 3.078, 8.673], [0.721, 2.58, 12.319], [2.436, 4.514, 11.149], [10.168, 5.15, 12.139], [8.94, 2.442, 6.703], [2.239, 0.499, 5.988], [9.228, 8.556, 6.645], [8.087, 7.658, 5.876], [5.133, 6.892, 8.268], [8.111, 5.044, 6.278], [3.501, 2.99, 5.84], [4.367, 2.756, 8.873], [4.866, 2.257, 6.33], [10.456, 2.357, 10.876], [2.849, 6.98, 5.482], [6.398, 4.554, 10.372], [3.508, 9.333, 8.163], [3.264, 0.193, 7.269], [6.653, 6.576, 7.82], [2.259, 8.384, 7.7], [7.251, 7.866, 10.399], [1.125, 5.434, 11.44], [2.21, 3.118, 11.947], [4.362, 10.04, 11.139], [0.204, 7.961, 6.188], [2.412, 4.363, 9.542], [7.587, 2.318, 10.47], [5.985, 6.399, 12.171], [0.794, 8.952, 12.707], [0.9, 1.111, 12.987], [8.663, 4.085, 8.814], [6.839, 0.955, 9.994], [3.642, 9.691, 9.721], [8.869, 4.725, 11.266], [5.294, 5.563, 10.978], [1.877, 1.845, 9.127], [10.436, 3.805, 13.07], [9.102, 10.183, 6.393], [2.8, 1.732, 5.057], [9.939, 0.973, 8.622], [10.474, 8.257, 25.253], [5.24, 8.124, 21.813], [10.335, 5.176, 19.884], [6.973, 3.009, 25.256], [1.75, 8.131, 21.874], [1.726, 4.302, 25.627], [3.474, 1.534, 23.866], [5.254, 5.392, 22.009], [10.472, 9.508, 23.67], [3.474, 3.007, 25.254], [3.497, 3.958, 21.493], [10.485, 9.212, 21.572], [0.326, 5.814, 15.902], [8.677, 6.734, 20.306], [8.724, 1.863, 25.68], [3.474, 6.784, 23.868], [6.975, 6.784, 23.867], [8.722, 9.552, 25.628], [8.724, 5.671, 24.155], [8.76, 5.435, 21.98], [10.475, 6.786, 23.864], [1.723, 1.861, 25.678], [1.747, 1.381, 20.261], [7.364, 1.912, 16.295], [3.502, 5.374, 20.122], [10.458, 3.99, 21.576], [3.474, 8.258, 25.255], [5.223, 1.861, 25.679], [1.636, 5.392, 21.969], [1.76, 10.67, 21.967], [10.473, 1.535, 23.867], [5.056, 0.821, 15.143], [6.321, 4.04, 17.31], [5.224, 7.111, 25.68], [5.233, 6.71, 20.344], [6.973, 9.507, 23.671], [10.473, 4.258, 23.673], [3.157, 4.718, 16.266], [6.964, 9.288, 21.549], [8.802, 1.301, 20.324], [6.975, 8.256, 25.254], [1.681, 2.86, 21.718], [10.512, 7.743, 20.08], [5.22, 4.302, 25.628], [8.72, 4.304, 25.63], [10.467, 2.675, 19.835], [6.974, 1.534, 23.868], [9.23, 8.074, 15.574], [8.726, 7.111, 25.68], [5.224, 0.421, 24.155], [8.755, 10.615, 22.024], [4.787, 9.499, 17.156], [3.473, 4.258, 23.67], [5.099, 1.327, 20.176], [6.992, 4.104, 21.562], [1.722, 0.422, 24.152], [3.422, 2.588, 19.945], [5.223, 5.672, 24.155], [5.223, 9.552, 25.628], [8.722, 0.423, 24.155], [6.973, 4.256, 23.672], [3.469, 10.604, 20.001], [3.486, 9.274, 21.559], [1.722, 9.552, 25.626], [10.477, 10.621, 20.113], [8.707, 8.127, 21.787], [3.474, 9.506, 23.67], [10.474, 3.008, 25.256], [1.801, 6.717, 20.408], [1.723, 5.672, 24.155], [1.722, 7.111, 25.68], [1.079, 3.995, 17.821], [5.194, 8.83, 11.807], [3.467, 7.867, 20.052], [5.344, 2.874, 21.521], [7.185, 2.87, 19.678], [5.134, 6.807, 18.094], [3.148, 7.388, 16.165], [10.31, 3.935, 18.865], [1.125, 0.925, 16.365], [8.69, 2.862, 21.698], [5.627, 1.509, 18.076], [8.98, 3.949, 17.852], [8.49, 0.63, 16.856], [6.964, 0.3, 20.192], [7.964, 5.685, 15.532], [5.959, 0.545, 16.508], [4.707, 7.787, 16.73], [8.845, 6.769, 17.968], [1.396, 2.379, 15.561], [9.93, 0.477, 16.196], [6.972, 5.437, 20.073], [9.162, 6.569, 16.285], [7.479, 2.998, 17.905], [5.792, 7.498, 15.493], [8.555, 1.324, 18.258], [7.381, 9.959, 16.626], [5.153, 10.667, 21.97], [8.665, 9.039, 12.929], [1.875, 6.507, 18.233], [1.784, 5.341, 16.97], [1.57, 1.106, 18.036], [6.978, 7.927, 19.986]]}, "run_times": ["melt and quench of 2 cells with the learned potential PET-MAD, 64 runs (175 atoms): 2,237 to 7,540 s each on 4 vCPUs (AMD EPYC, Intel Xeon).", "r²SCAN relaxation, 126 runs (175 atoms): 213 to 1,659 s each on 16 vCPUs (AMD EPYC, Intel Xeon).", "HSE06 single point, 3 runs (175 atoms): 982 to 1,616 s each on 16 vCPUs (AMD EPYC, Intel Xeon)."]}